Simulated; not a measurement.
{"material": "amorphous SiO₂/largely crystalline HfO₂ with an oxide layer of 50% Dy and 50% Y", "family": "dipole layers between amorphous silica and largely crystalline hafnia", "design": {"dopant": "Dy", "codopant": "Y", "share": 50}, "added_cations_1e14_per_cm2": {"Dy": 3.63, "Y": 3.63}, "method": "Learned potentials made this structure. NEP89 quenched the two films, and PET-MAD relaxed them, and then, with every mass set to 25 u, melted the middle of the stack at 5000 K, held it at 3200 K for 4.5 ps, cooled it to 1400 K in 9 ps and then to 100 K, and relaxed it. r²SCAN in our DFT code at 500 eV (PAW, Γ point, dipole correction) then relaxed it for up to 12 steps, towards 0.12 eV/Å. Atoms tagged 0 stayed where the potentials put them, and those tagged 2 moved as one body. The undoped stacks' and crystalline oxides' values were calculated beforehand in our DFT code, with the same PAW files. A threshold shift is the vacuum step of a blank, which is the same stack with a layer of HfO₂, less this stack's. The learned potential is poor for open 4f shells, so it melted Y in place of Dy, and only the DFT relaxation tells the two apart. There Dy is trivalent, with its 4f electrons held in the core, so their levels are left out of the gap.", "check_against_measurements": "This method missed its check: for six elements, differences between mean shifts were 0.32 V off, where 0.25 was allowed and predicting no change gives 0.44. That supports a large change's direction, and not its size. The other quantities are unchecked. Measured with Dy alone, in other stacks: about −0.25 V from a 1 nm cap, of which an unknown share reached the interface (Van Elshocht et al., Journal of Vacuum Science and Technology B 27, 209, 2009). Measured with Y alone, in other stacks: −0.14 V for 0.1 nm of its oxide, and −0.22 V for 0.7 nm (Zheng et al., IEEE Transactions on Electron Devices, 2022).", "limits": "There is no silicon channel, gate metal or fixed charge, and the layer was put at the interface by hand. The potentials have no explicit long-range electrostatics. PET-MAD's energies favour large dipoles more than r²SCAN's do, so it probably exaggerates differences between layers. The slab's free faces can set its gap. The melt's height is fixed by an assumed volume for each oxide, which the added thickness mostly repeats.", "note": "This is one small glass. Its step scatters from glass to glass by 0.6 to 1.2 V, depending on the layer, so only the mean of many is a prediction. A state's shares are as our DFT code divides it among the atoms, and another division would give other shares.", "caution": "Some of these results are doubtful; see the notes after them.", "zero_of_the_shifts": "The blank only adds HfO₂ to HfO₂, which should shift nothing, yet its vacuum step lies 0.26 ± 0.05 V from that of the stack with no layer, for an unknown cause. So the zero of these shifts is unsure by about that much, and those from the blank were mostly more negative than the measured ones.", "threshold_shift_of_all_cells_V": {"mean": -0.301, "standard_error": 0.07, "cells": 128, "mean_from_the_stack_with_no_layer": -0.036}, "r2SCAN": {"vacuum_step_hafnia_less_silica_eV": -2.66, "slab_gap_eV": 3.219, "highest_filled_state_shares": {"Si": 0.02, "O": 0.95, "Hf": 0.0, "Dy": 0.01, "Y": 0.02}, "lowest_empty_state_shares": {"Si": 0.0, "O": 0.39, "Hf": 0.61, "Dy": 0.0, "Y": 0.0}, "threshold_shift_V": 1.152, "largest_force_left_eV_per_angstrom": 0.914, "dopants": {"Dy": {"effective_coordination_number": 5.37, "oxygen_bond_angstrom": 2.27, "share_of_its_oxygens_on_Si": 0.6, "share_of_its_oxygens_on_Hf": 0.5}, "Y": {"effective_coordination_number": 5.13, "oxygen_bond_angstrom": 2.263, "share_of_its_oxygens_on_Si": 0.58, "share_of_its_oxygens_on_Hf": 0.53}}, "Si_O_Si_bridges": 38, "oxygens_on_one_Si": 20, "O_O_bonds": 0}, "structure_from_the_learned_potentials": {"cell_angstrom": [10.5, 10.5, 29.0], "elements": "Si O O O O O O Si O Si O O Si O Si Si O O O O O O O Si O Si Si Si O Si O O Si O Si O O O Si Si O O O O O O Si Si O O O O O O Si Si O O O O O Si Si O O O O Si O Si O Si O Hf Hf O Hf Hf Hf O O Hf Hf O O Hf Hf O Hf O O O O O O O Hf O Hf Hf O O O Hf O O O O O O Hf O O Hf O O O Hf O O O Hf O O O Hf O Hf O O O O O O O Hf Hf O Hf Hf O O O O Dy Y Dy Y O Dy O Y O O O O Y O O Dy O O O O", "tags": "00010101010100010110011010101001110000010110100111100011001011001011111012222121222122121121212221111221221122111111122222211221112121211221211111111111111111111111", "positions_angstrom": [[4.192, 7.309, 6.129], [10.113, 2.678, 6.805], [5.676, 0.878, 5.007], [2.852, 2.754, 12.794], [7.445, 2.252, 6.512], [4.494, 4.719, 12.005], [2.158, 2.069, 6.283], [5.618, 9.884, 10.847], [2.629, 6.923, 5.901], [0.76, 6.445, 15.848], [1.363, 6.406, 8.229], [2.289, 5.488, 10.591], [7.486, 5.762, 8.463], [6.693, 7.176, 8.35], [5.198, 10.013, 5.826], [8.15, 0.346, 9.635], [8.448, 8.192, 6.262], [7.636, 5.3, 9.971], [8.419, 5.966, 12.33], [10.499, 6.681, 5.862], [5.989, 3.708, 5.139], [3.71, 2.883, 10.298], [1.447, 7.941, 10.451], [3.377, 1.341, 7.079], [1.884, 0.442, 12.972], [1.363, 6.176, 6.601], [1.46, 1.886, 12.413], [5.959, 2.256, 5.889], [3.637, 7.106, 12.327], [1.162, 3.162, 6.965], [6.44, 9.789, 6.847], [5.952, 7.509, 13.91], [1.152, 6.477, 9.863], [8.944, 0.385, 11.009], [8.837, 1.728, 7.109], [5.156, 6.067, 5.769], [8.263, 9.516, 8.665], [6.666, 4.734, 7.509], [5.213, 7.354, 8.967], [8.925, 5.174, 11.022], [4.788, 8.552, 5.222], [5.388, 2.318, 12.522], [4.737, 6.188, 9.963], [4.737, 2.256, 6.989], [6.531, 0.48, 10.051], [1.644, 3.34, 8.52], [6.424, 5.077, 5.915], [6.688, 3.602, 15.311], [4.26, 7.728, 16.51], [4.272, 10.388, 11.593], [0.143, 2.459, 13.14], [8.926, 6.031, 7.78], [8.643, 1.626, 8.717], [3.774, 10.405, 6.495], [4.172, 3.092, 11.847], [6.782, 8.872, 13.535], [4.245, 7.67, 7.726], [7.83, 5.786, 5.414], [5.146, 8.708, 9.85], [1.404, 4.589, 6.278], [8.178, 9.217, 16.173], [9.346, 8.676, 15.084], [8.938, 6.659, 6.269], [8.978, 0.225, 6.497], [0.504, 4.845, 16.087], [2.813, 1.052, 8.576], [10.235, 5.834, 10.316], [2.364, 2.3, 9.562], [1.375, 1.852, 10.768], [3.699, 5.945, 11.201], [6.591, 9.23, 11.98], [8.029, 9.513, 7.055], [8.388, 8.726, 13.756], [9.545, 1.523, 23.567], [4.297, 9.356, 22.466], [0.799, 7.917, 23.99], [6.046, 1.521, 23.567], [0.715, 3.287, 17.93], [9.545, 6.772, 23.566], [3.297, 1.273, 15.921], [2.547, 8.24, 22.173], [7.795, 9.359, 22.469], [2.547, 6.769, 23.563], [4.245, 4.257, 20.413], [0.793, 5.477, 23.932], [0.796, 4.106, 22.464], [9.737, 5.569, 19.911], [7.791, 5.479, 23.939], [2.734, 0.298, 19.808], [0.809, 9.866, 20.354], [7.797, 2.671, 23.993], [7.244, 1.237, 17.832], [6.047, 2.992, 22.178], [9.811, 2.117, 18.916], [7.798, 7.921, 23.993], [4.296, 7.918, 23.992], [7.795, 4.109, 22.467], [4.424, 1.463, 19.321], [7.268, 0.613, 15.87], [6.131, 0.461, 19.751], [7.796, 9.638, 20.22], [2.546, 2.989, 22.172], [4.294, 2.668, 23.991], [4.472, 8.231, 18.363], [7.791, 0.23, 23.942], [9.534, 0.27, 21.982], [5.712, 4.86, 15.11], [6.146, 10.134, 14.418], [0.799, 2.668, 23.991], [2.542, 0.265, 21.981], [2.568, 5.272, 19.848], [7.796, 4.631, 20.22], [6.288, 7.028, 18.699], [3.857, 7.429, 14.613], [1.926, 1.566, 18.455], [4.361, 9.56, 20.305], [7.894, 3.55, 16.44], [0.797, 9.356, 22.465], [9.545, 8.244, 22.178], [6.042, 0.269, 21.981], [0.793, 0.227, 23.934], [4.296, 4.107, 22.464], [2.543, 5.515, 21.98], [3.407, 9.193, 14.094], [5.977, 3.906, 18.396], [6.046, 6.77, 23.566], [6.04, 5.518, 21.98], [5.842, 5.382, 19.749], [2.567, 4.19, 18.102], [1.08, 6.724, 20.017], [4.297, 0.227, 23.937], [9.814, 7.112, 15.343], [6.047, 8.242, 22.178], [0.37, 2.184, 16.338], [9.534, 5.519, 21.98], [7.909, 3.11, 18.54], [9.403, 0.472, 19.889], [9.546, 2.994, 22.178], [2.546, 1.52, 23.564], [0.665, 8.29, 18.818], [4.296, 5.476, 23.936], [9.838, 9.778, 18.291], [7.642, 1.767, 20.198], [0.8, 4.182, 20.275], [6.534, 5.474, 13.09], [4.168, 0.847, 13.912], [2.508, 9.094, 11.926], [4.12, 2.626, 17.487], [5.827, 2.203, 15.577], [7.813, 8.523, 18.213], [1.101, 7.242, 17.227], [8.451, 1.921, 12.382], [2.528, 9.34, 18.36], [5.876, 9.653, 18.155], [9.534, 4.477, 18.277], [9.328, 7.293, 19.086], [9.739, 3.398, 14.952], [3.972, 6.635, 19.492], [7.621, 3.683, 13.927], [1.444, 0.29, 16.418], [8.984, 3.603, 11.304], [2.011, 6.666, 14.832], [8.535, 1.363, 14.684], [0.143, 9.588, 15.2]]}, "structure_after_r2SCAN": {"cell_angstrom": [10.5, 10.5, 29.0], "elements": "Si O O O O O O Si O Si O O Si O Si Si O O O O O O O Si O Si Si Si O Si O O Si O Si O O O Si Si O O O O O O Si Si O O O O O O Si Si O O O O O Si Si O O O O Si O Si O Si O Hf Hf O Hf Hf Hf O O Hf Hf O O Hf Hf O Hf O O O O O O O Hf O Hf Hf O O O Hf O O O O O O Hf O O Hf O O O Hf O O O Hf O O O Hf O Hf O O O O O O O Hf Hf O Hf Hf O O O O Dy Y Dy Y O Dy O Y O O O O Y O O Dy O O O O", "tags": "00010101010100010110011010101001110000010110100111100011001011001011111012222121222122121121212221111221221122111111122222211221112121211221211111111111111111111111", "positions_angstrom": [[4.192, 7.309, 6.129], [10.113, 2.678, 6.805], [5.676, 0.878, 5.007], [3.252, 2.707, 12.749], [7.445, 2.252, 6.512], [4.508, 4.832, 11.983], [2.158, 2.069, 6.283], [5.682, 9.778, 10.825], [2.629, 6.923, 5.901], [1.37, 6.108, 15.352], [1.363, 6.406, 8.229], [2.291, 5.571, 10.624], [7.486, 5.762, 8.463], [6.693, 7.176, 8.35], [5.198, 10.013, 5.826], [8.162, 0.328, 9.615], [8.448, 8.192, 6.262], [7.656, 5.283, 9.967], [8.455, 5.603, 12.347], [10.499, 6.681, 5.862], [5.989, 3.708, 5.139], [3.827, 2.965, 10.197], [1.5, 8.027, 10.415], [3.377, 1.341, 7.079], [2.048, 0.556, 13.148], [1.363, 6.176, 6.601], [1.832, 1.983, 12.431], [5.959, 2.256, 5.889], [3.77, 7.302, 12.151], [1.162, 3.162, 6.965], [6.44, 9.789, 6.847], [6.202, 7.079, 13.589], [1.168, 6.555, 9.853], [9.044, 0.23, 10.931], [8.837, 1.728, 7.109], [5.156, 6.067, 5.769], [8.263, 9.516, 8.665], [6.666, 4.734, 7.509], [5.213, 7.354, 8.967], [9.01, 5.101, 10.924], [4.788, 8.552, 5.222], [5.762, 2.637, 12.324], [4.74, 6.132, 9.875], [4.737, 2.256, 6.989], [6.57, 0.436, 10.103], [1.644, 3.34, 8.52], [6.424, 5.077, 5.915], [7.254, 3.045, 15.209], [4.852, 7.163, 16.231], [4.442, 10.3, 11.743], [0.559, 2.709, 13.044], [8.926, 6.031, 7.78], [8.643, 1.626, 8.717], [3.774, 10.405, 6.495], [4.4, 3.201, 11.7], [7.104, 8.399, 13.187], [4.245, 7.67, 7.726], [7.83, 5.786, 5.414], [5.097, 8.718, 9.805], [1.404, 4.589, 6.278], [9.092, 8.724, 15.663], [9.91, 8.062, 14.339], [8.938, 6.659, 6.269], [8.978, 0.225, 6.497], [1.244, 4.582, 15.806], [2.813, 1.052, 8.576], [10.231, 5.99, 10.332], [2.456, 2.33, 9.527], [1.623, 1.791, 10.82], [3.735, 6.041, 11.148], [6.725, 8.922, 11.725], [8.029, 9.513, 7.055], [8.692, 8.123, 13.257], [10.347, 0.941, 23.202], [5.099, 8.774, 22.101], [1.6, 7.336, 23.626], [6.848, 0.939, 23.203], [1.528, 2.61, 17.726], [10.347, 6.19, 23.201], [3.798, 1.024, 15.605], [3.349, 7.658, 21.809], [8.597, 8.777, 22.104], [3.348, 6.187, 23.198], [5.025, 3.662, 20.061], [1.595, 4.895, 23.568], [1.598, 3.524, 22.1], [10.538, 5.003, 19.516], [8.593, 4.897, 23.575], [3.548, -0.315, 19.452], [1.567, 9.283, 19.984], [8.599, 2.09, 23.628], [8.13, 0.597, 17.526], [6.848, 2.41, 21.813], [10.587, 1.55, 18.716], [8.599, 7.339, 23.629], [5.097, 7.336, 23.627], [8.596, 3.527, 22.102], [5.232, 0.812, 18.91], [8.044, 0.047, 15.568], [6.928, -0.175, 19.373], [8.57, 8.996, 19.836], [3.348, 2.407, 21.808], [5.096, 2.086, 23.627], [5.304, 7.638, 18.046], [8.593, -0.352, 23.577], [10.336, -0.312, 21.617], [6.14, 4.18, 15.172], [6.68, 9.649, 14.222], [1.6, 2.086, 23.626], [3.344, -0.317, 21.616], [3.375, 4.716, 19.49], [8.61, 4.05, 19.891], [7.127, 6.425, 18.303], [4.247, 7.372, 14.372], [2.736, 1.069, 18.288], [5.245, 8.962, 19.962], [8.469, 3.02, 16.292], [1.598, 8.774, 22.1], [10.347, 7.662, 21.813], [6.843, -0.313, 21.617], [1.595, -0.355, 23.57], [5.098, 3.525, 22.1], [3.345, 4.933, 21.615], [3.649, 9.187, 14.223], [6.737, 3.278, 18.161], [6.848, 6.188, 23.202], [6.842, 4.936, 21.615], [6.633, 4.811, 19.406], [3.306, 3.684, 17.762], [1.903, 6.14, 19.439], [5.098, -0.355, 23.572], [10.368, 6.529, 14.742], [6.849, 7.661, 21.813], [1.001, 1.776, 16.027], [10.336, 4.937, 21.616], [8.683, 2.503, 18.318], [10.161, -0.152, 19.532], [10.348, 2.412, 21.813], [3.348, 0.938, 23.2], [1.456, 7.812, 18.379], [5.098, 4.894, 23.571], [10.568, 9.236, 17.901], [8.391, 1.15, 19.901], [1.6, 3.626, 19.938], [6.642, 4.838, 13.034], [4.877, 0.74, 13.779], [2.38, 9.058, 12.064], [4.808, 2.134, 17.205], [6.498, 1.573, 15.365], [8.649, 7.931, 17.74], [1.627, 7.177, 16.546], [9.138, 1.894, 12.222], [3.39, 8.647, 18.167], [6.711, 9.046, 17.705], [10.308, 3.857, 17.915], [10.117, 6.733, 18.728], [10.272, 3.267, 14.998], [4.834, 6.039, 19.183], [8.115, 3.278, 13.83], [1.893, -0.123, 15.262], [9.293, 3.526, 10.952], [2.605, 6.303, 14.331], [9.236, 0.922, 14.421], [0.763, 8.875, 13.9]]}, "notes_on_the_results": {"known_limit": "Where our DFT code holds a lanthanide's 4f shell in the core, it uses pslibrary's PAW files with an added f projector. That projector was set by agreement with VASP, so a repeat in VASP isn't wholly independent. "}, "run_times": ["melt and quench of 2 cells with the learned potential PET-MAD, 64 runs (164 atoms): 2,441 to 5,552 s each on 4 vCPUs (AMD EPYC, Intel Xeon).", "r²SCAN relaxation in our DFT code, 128 runs (164 atoms): 108 to 2,228 s each on 16 vCPUs (AMD EPYC, Intel Xeon).", "HSE06 single point in our DFT code, 4 runs (164 atoms): 458 to 1,429 s each on 16 vCPUs (AMD EPYC, Intel Xeon)."]}